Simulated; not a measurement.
{"formula": "BaGe2", "space_group": "I4_1/amd", "property": "relaxed structure and ground state", "method": {"name": "vdW-DF-cx", "program": "VASP 6.6.1", "in_general": "The crystal is relaxed with density functional theory in VASP, a plane-wave PAW code, using vdW-DF-cx, a nonlocal van der Waals functional, with spin. DFT starts from a learned potential's guess (PET-MAD or PET-OMat) where that lies near the starting structure, and from the starting structure too where the guess goes far. A few collinear magnetic orders are tried wherever a moment survives, and the relaxation keeps the starting symmetry unless such an order lowers it. All this is at 0 K, for perfectly ordered crystals, without zero-point energy, spin–orbit coupling or a Hubbard U. VASP gives the energies, forces and stresses, and our own optimiser moves the atoms and the cell, with the stress corrected for the finite cutoff."}, "structure": {"origin_choice": 2, "cell": {"a": 4.721, "c": 14.672}, "sites": [["Ba", "4a", 0, 0.75, 0.125], ["Ge", "8e", 0, 0.25, 0.2915]], "relaxed_in": "vdW-DF-cx", "starting_structure": "a measured one from the Crystallography Open Database", "before_relaxation": {"space_group": "I4_1/amd", "origin_choice": 2, "cell": {"a": 4.769, "c": 14.737}, "sites": [["Ba", "4a", 0, 0.75, 0.125], ["Ge", "8e", 0, 0.25, 0.2918]]}}, "values": {"volume_Å3_per_atom": 27.24, "density_g_per_cm3": 5.74, "formation_energy_eV_per_atom": -0.591, "band_gap_eV": 0.0, "magnetic_order": "none"}, "measured": ["Measured at an unlisted temperature: a = 4.769 Å and c = 14.737 Å (Zeitschrift für Naturforschung B 35, 397, 1980; COD 7221343). That crystal was made under high pressure. The relaxed volume is 2.4% smaller. In the measured cell, the relaxed fractional coordinates put every atom within 0.01 Å of its measured place."], "notes_on_the_results": {"notes": ["Relaxed BaGe₂: space group I4_1/amd, 6 atoms in the primitive cell, 27.24 Å³ per atom, 5.74 g/cm³", "Neighbours: Ba has 12 Ge (4 at 3.40 and 8 at 3.56 Å). Ge has 3 Ge (1 at 2.45 and 2 at 2.66 Å) and 6 Ba (2 at 3.40 and 4 at 3.56 Å).", "Formation energy: −0.591 eV per atom, from bcc Ba (space group Im-3m) and Ge (space group Fd-3m).", "Magnetism: no moments survive from a start with parallel spins.", "Band gap (vdW-DF-cx): none, so it is a metal. The density of states at the Fermi level, averaged over about 0.1 eV, is 0.38 per eV per atom."]}, "run_times": {"this_calculation": ["VASP, vdW-DF-cx single point, 2 runs (6 atoms): 30 s (32 k-points, spin-polarised, light settings) and 57 s (288 k-points) on 16 vCPUs.", "The learned potential PET-OMat, finite-difference Hessian to precondition DFT's relaxation (6 atoms): 9 s on 4 vCPUs (Intel Xeon).", "VASP, vdW-DF-cx relaxation (6 atoms, 147 k-points, 6 steps): 2.7 min on 16 vCPUs (Intel Xeon).", "VASP, vdW-DF-cx single point with band energies (6 atoms, 288 k-points, bands at 87 k-points): 1.8 min on 16 vCPUs (Intel Xeon).", "Together these used 95 vCPU-minutes."]}}